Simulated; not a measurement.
{"formula": "Ca3N2", "space_group": "R-3c", "property": "surface energy and band edges", "of": {"face": "(0 0 0 1)", "termination": "N, with 3 Ca at 1.04 Å beneath it as cut"}, "method": {"name": "r²SCAN on a slab, with HSE06 for the band edges that are marked so", "program": "dft", "known_error": "In our tests on ten faces, ionisation energies were on average 0.4 eV off in HSE06 and 0.8 in r²SCAN, and up to 1.1 and 1.7 too low (MgO), and seven faces' affinities 0.3 and 0.4 eV off on average, and up to 0.9 and 1.2; the surface energy is untested."}, "notes": ["The band edges given are the crystal's own.", "The surface stress is rough: in our test on one face of a metal, it went from 0.8 to 1.9 N/m with the mesh and the thickness.", "The cut breaks 18.2 Ca–N (2.52 Å) bonds per nm², for the two new faces together.", "The slab is bare and stoichiometric. A learned potential (PET-OMat) chose its cut and starting positions, from which r²SCAN relaxed it, with its middle held. A reconstruction may have been missed.", "The remaining notes are on the crystal's structure and ground state.", "A real form can lie above another if it is made at high pressure or temperature. DFT can also misrank two forms, as r²SCAN puts rutile above anatase, and hcp Co above bcc.", "The gap in r²SCAN is typically 20 to 30% too narrow, by our tests."], "caution": "Some of these results are doubtful; see the notes after them.", "values": {"surface_energy_J_per_m2": 0.86, "ionisation_energy_eV": 2.72, "electron_affinity_eV": 1.51, "ionisation_energy_hse06_eV": 2.57, "electron_affinity_hse06_eV": 0.85, "work_function_eV": 2.57, "gap_at_face_eV": 0.0, "tensile_surface_stress_averaged_over_directions_N_per_m": -1.0, "outer_atoms_move_out_from_slab_middle_A": {"N": -1.89}}, "structure": {"cell": {"a": 6.162, "c": 16.507}, "sites": [["Ca", "18e", 0.2991, 0, 0.25], ["N", "12c", 0, 0, 0.1461]], "relaxed_in": "r²SCAN", "starting_structure": "a calculated one from the Materials Project", "slab": {"atoms": 40, "thickness_A": 22.0, "surface_cell": {"a": 6.16, "b": 6.16, "gamma": 120.0}}}, "ground_state": {"method": "r²SCAN", "program": "dft", "energy_above_hull_meV_per_atom": 17, "magnetic_order": "none"}, "notes_on_the_results": {"notes": ["Relaxing forms new Ca–N bonds of 2.63 Å in place of severed ones.", "It moves N atoms by up to 1.9 Å, so the values are of a face that has rearranged, and may no longer end as it was cut.", "The face has states of its own at the Fermi level. Moments or a larger reconstruction could open a gap and lower the energy.", "HSE06 was run on a mesh that is coarse for a slab with no gap, so its band edges are less sure.", "HSE06 changes the step in potential across the face by 0.7 eV, far more than usual, so its band edges are less sure.", "The remaining notes are on the crystal's structure and ground state.", "The crystal lies 17 meV per atom above another structure of this formula, one from the Materials Project in space group Ia-3."]}, "run_times": {"this_property": ["The learned potential PET-OMat, first guess at the structure, which DFT may not use (10 atoms): 7 s on 4 vCPUs (AMD EPYC).", "The learned potential PET-OMat, screening and relaxations of candidate slabs, 3 runs (at most 128 atoms): from 51 s (1 face) to 5.2 min (13 faces) on 16 vCPUs, summing to 7.0 min.", "r²SCAN relaxation in a fixed cell, 7 runs (cell with vacuum): from 9 s (30 atoms, 9 k-points, 4 steps) to 99 s (40 atoms, 16 k-points, 5 steps) on 16 vCPUs (Intel Xeon), summing to 4.3 min.", "r²SCAN single point, 8 runs: from 12 s (10 atoms, 972 k-points) to 49 s (40 atoms, 81 k-points, cell with vacuum) on 16 vCPUs (Intel Xeon), summing to 3.5 min.", "r²SCAN single point, 4 runs: from 23 s (10 atoms, 175 k-points) to 35 s (30 atoms, 16 k-points, cell with vacuum) on 4 vCPUs (Intel Xeon), summing to 1.9 min.", "HSE06 single point with band energies (10 atoms, 108 k-points, bands at 1 k-point): 20 s on 16 vCPUs (AMD EPYC).", "r²SCAN single point with band energies, 2 runs (10 atoms, bands at 1 k-point): 6 s (50 k-points) and 7 s (108 k-points) on 4 vCPUs (Intel Xeon).", "r²SCAN single point with band energies, 2 runs (25 k-points, cell with vacuum): 31 s (40 atoms, bands at 20 k-points) and 48 s (50 atoms, bands at 16 k-points) on 16 vCPUs.", "HSE06 single point, 3 runs (30 atoms, cell with vacuum): from 46 s (9 k-points) to 1.8 min (16 k-points) on 16 vCPUs (Intel Xeon), summing to 3.6 min.", "Together these used 5.5 vCPU-hours.", "These runs were for 3 cuts of its faces together."]}}